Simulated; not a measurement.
{"formula": "RbOsOCl4", "space_group": "C2/m", "property": "Mössbauer parameters", "of": {"nucleus": "189Os"}, "method": {"name": "r²SCAN+rVV10", "program": "dft", "known_error": "These runs use the DFT code's usual PAW data, as the ground state did."}, "notes": ["The parameters are for atoms at rest. Velocities are for the γ ray of 36.2 keV. The coupling is eQVzz, for the ground level's tabulated quadrupole moment Q of +860 mb (Stone, IAEA, INDC(NDS)-0833, 2021).", "The hyperfine field rests on the calculated magnetic order, leaves out its orbital and dipolar parts, which can be as large, and isn't given as a value. It has hardly been tested at this nucleus, and may be several times off.", "The isomer shift is against a source of ¹⁸⁹Ir, from the density at the nucleus by a straight line that is fitted to the measured shifts of 5 sites. So few sites, none of them in an alloy, make the known error itself unsure, and three of them are complex ions, which we calculated in salts of our own choice. We haven't compared this nucleus's calculated couplings with measured ones.", "Spin–orbit coupling is left out, which can move the gradients at and beside Os. In our tests it moved some heavy elements' by next to nothing, and Bi's in Bi₂Se₃ by over half.", "The gradients are those of the magnetic state, whose order, uneven filling of the orbitals or slight distortion can give a site a gradient or an asymmetry that the structure's symmetry forbids.", "The gradient at Os depends on how its open d shell is filled, which spin–orbit coupling, left out here, can change. In our tests on four salts of Fe with nearly degenerate d orbitals, the splittings were mostly 1.6 to 3 times too large.", "The remaining notes are on the crystal's structure and ground state.", "Without a U, the gap in r²SCAN+rVV10 of a compound with moments on an open d shell can be several times too narrow.", "The magnetic orders were compared without spin–orbit coupling, which is strong on Os, and can change which is lowest.", "r²SCAN+rVV10 can choose the wrong magnetic order, or give one to a crystal that really has none."], "caution": "The crystal's structure or ground state is in some doubt; see the notes after the results.", "structure": {"cell": {"a": 12.07, "b": 3.743, "c": 7.545, "beta": 109.63}, "sites": [["Rb", "2a", 0, 0, 0], ["Os", "2d", 0, 0.5, 0.5], ["O", "2c", 0, 0, 0.5], ["Cl", "4i", 0.3498, 0, 0.205], ["Cl", "4i", 0.3595, 0, 0.6486]], "relaxed_in": "r²SCAN+rVV10", "starting_structure": "a calculated one from the Open Quantum Materials Database"}, "values": {"sites": {"Os": {"isomer_shift_mm_per_s": 0.14, "quadrupole_coupling_mm_per_s": -26.93, "Vzz_1e21_V_per_m2": -37.8, "asymmetry": 0.22, "Vzz_axis": "along b (towards a neighbouring O)", "contact_hyperfine_field_T": null}}}, "ground_state": {"method": "r²SCAN+rVV10", "program": "dft", "energy_above_hull_meV_per_atom": 19, "magnetic_order": "antiferromagnetic"}, "notes_on_the_results": {"notes": ["At Os the calculation gives a contact hyperfine field of size 57.9 T.", "By Löwdin's projections in the DFT code, Os's d orbitals hold 6.02 electrons, and dxy + dx²−y² − (dxz + dyz)/2 − dz² is +0.12, with z along the axis of Vzz. These counts move charge from anions to cations, so they compare only between sites with like neighbours, and to about 0.03 electron. A positive imbalance makes Vzz more positive, but uneven p orbitals, which aren't counted, often outweigh it.", "The remaining notes are on the crystal's structure and ground state.", "The crystal's strongest bonds, judged by their lengths, formed layers before its relaxation, and now form a three-dimensional network."]}, "run_times": {"this_property": ["r²SCAN+rVV10 single point with electric field gradients (14 atoms, 192 k-points, spin-polarised): 52 s on 16 vCPUs (Intel Xeon).", "r²SCAN+rVV10 single point (14 atoms, 192 k-points, spin-polarised): 2.0 min on 16 vCPUs (Intel Xeon).", "Together these used 46 vCPU-minutes."]}}